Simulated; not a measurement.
{"formula": "La2SnSi", "space_group": "P2_1/m", "property": "plasma frequency and Fermi velocity", "method": {"name": "r²SCAN", "program": "The DFT code and BoltzTraP2 26.3.1", "known_error": "In our tests on 28 metals, its plasma frequencies missed the measured ones by 13% in the median and were mostly too high, most of all in the magnets Fe and FeSn, at 1.7 and 2.6 times the measured."}, "notes": ["BoltzTraP2 interpolated the bands from 936 irreducible k-points. The sums over the Fermi surface are at 300 K, without spin–orbit coupling. The plasma frequency is Drude's, unscreened. All electrons are taken to have one mean free path λ, which isn't calculated. Correlations that make electrons heavier are left out.", "These are the figures of the magnetic order that is given, and can change much with that order."], "caution": "The crystal's structure or ground state is in some doubt; see the notes after the results.", "values": {"plasma_frequency_eV": 2.37, "rms_fermi_velocity_1e5_m_per_s": 3.32, "resistivity_times_mean_free_path_1e-16_ohm_m2": 30.7, "lowest_plasma_frequency_eV": 1.37, "highest_plasma_frequency_eV": 3.54, "resistivity_times_mean_free_path_along_best_axis_1e-16_ohm_m2": 14.4, "resistivity_times_mean_free_path_along_worst_axis_1e-16_ohm_m2": 76.3}, "structure": {"cell": {"a": 6.33, "b": 4.219, "c": 9.157, "beta": 107.59}, "sites": [["La", "2e", 0.1958, 0.25, 0.4206], ["La", "2e", 0.7262, 0.25, 0.9383], ["Sn", "2e", 0.6324, 0.25, 0.2871], ["Si", "2e", 0.1336, 0.25, 0.7895]], "relaxed_in": "r²SCAN", "starting_structure": "a calculated one from the Alexandria database"}, "ground_state": {"method": "r²SCAN", "program": "dft", "energy_above_hull_meV_per_atom": 42, "magnetic_order": "antiferromagnetic"}, "notes_on_the_results": {"notes": ["The plasma frequency is 3.54 eV along b, 1.55 at 21° from [10−1] and 1.37 along [101], with a root mean square of 2.37. On their own k-mesh, these sums have 0.57 states per eV and atom at the Fermi level.", "The resistivity times λ is 14.4 × 10⁻¹⁶ Ω m² along b, 65.5 at 21° from a and 76.3 along [101], with a harmonic mean of 30.7.", "The remaining notes are on the crystal's structure and ground state.", "Only some starts reach its moments, and DFT often gives such a metal moments that the real one lacks, so this one's may not be real."]}, "run_times": {"this_property": ["r²SCAN single point with band energies, 8 runs (16 atoms, 200 k-points, spin-polarised): from 44 s (bands at 50 k-points) to 1.9 min (bands at 468 k-points) on 16 vCPUs (AMD EPYC), summing to 11 min.", "BoltzTraP2, band interpolation and Boltzmann transport, 4 runs (16 atoms, 22 bands): from 4 s (50 irreducible k-points) to 9 s (936 irreducible k-points) on 4 vCPUs (AMD EPYC), summing to 22 s.", "Together these used 3.1 vCPU-hours."]}}